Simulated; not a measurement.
{"formula": "Na2NbOF5", "space_group": "Cm", "property": "band gap", "method": {"name": "HSE06, without phonons or spin–orbit coupling, but for the values that name the coupling", "program": "dft"}, "notes": ["Coordinates of k are in the reciprocal axes of the conventional cell."], "structure": {"cell": {"a": 5.443, "b": 9.375, "c": 4.739, "beta": 90.59}, "sites": [["Na", "4b", 0, 0.1637, 0], ["Nb", "2a", 0.4809, 0, 0.4855], ["O", "2a", 0.2188, 0, 0.2703], ["F", "2a", 0.7934, 0, 0.7472], ["F", "4b", 0.1561, 0.3504, 0.2782], ["F", "4b", 0.3622, 0.1474, 0.7462]], "relaxed_in": "r²SCAN", "starting_structure": "a calculated one from the Alexandria database"}, "values": {"band_gap_eV": 6.31, "gap_type": "direct", "valence_top_at": "zone-boundary point k = (0, 1, 0)", "conduction_bottom_at": "zone-boundary point k = (0, 1, 0)", "least_direct_gap_eV": 6.31, "band_gap_with_spin_orbit_eV": 6.3}, "ground_state": {"method": "r²SCAN", "program": "dft", "energy_above_hull_meV_per_atom": 15, "band_gap_eV": 5.0, "magnetic_order": "none"}, "notes_on_the_results": {"notes": ["The gap with spin–orbit coupling is HSE06's, less the 0.01 eV that the coupling takes from the gap in r²SCAN on this structure."], "on_the_method": {"known_error": "In our tests on 35 oxides of early transition metals to which it gave over 4 eV, HSE06's gap was always wider than the measured one, mostly an edge of absorption, by 1.0 eV on average."}}, "run_times": {"this_property": ["HSE06 single point with band energies (9 atoms, 48 k-points, bands at 1 k-point): 14 s on 16 vCPUs (Intel Xeon).", "r²SCAN+SOC single point with band energies (9 atoms, 80 k-points, with a search for the band edges over many further k-points): 18 s on 16 vCPUs (Intel Xeon).", "Together these used 8.5 vCPU-minutes.", "Of these, the runs added for a study of the band edges with spin–orbit coupling (methods run: r²SCAN+SOC) used 4.8 vCPU-minutes.", "A calculation may also rest on runs that weren't added for it."]}}